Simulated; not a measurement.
{"title": "HCl splitting its H–Cl bond, from starts over Ga and NH, on GaN(10-10), with one OH on each top Ga and one H on each top N", "sort": "an etchant's dissociation", "process": "chemical etching, by neutral molecules or atoms in a vacuum, with no ions, light or solvent", "equation": "*NH + HCl(g) → Cl (on 1 Ga) + *NH–H", "notation": "A star marks an atom that is bound to the rest of the solid, a dot a dangling bond, and (g) one molecule or atom in the gas.", "surface": "GaN(10-10), with one OH on each top Ga and one H on each top N.", "molecules": ["HCl, hydrogen chloride"], "series": [{"series": "A molecule parts over two of the surface's atoms (the proton's relay: none; the surface: GaN(10-10), with one OH on each top Ga and one H on each top N; the atoms to which its halves are drawn: Ga and NH)", "what_changes": "the etchant", "here": "HCl"}, {"series": "A molecule parts over two of the surface's atoms (the etchant: HCl; the surface: GaN(10-10), with one OH on each top Ga and one H on each top N; the atoms to which its halves are drawn: Ga and NH)", "what_changes": "the proton's relay", "here": "none"}, {"series": "A molecule parts over two of the surface's atoms (the etchant: HCl; the proton's relay: none; the atoms to which its halves are drawn: a cation and NH)", "what_changes": "the surface and its site", "here": "GaN(10-10), with one OH on each top Ga and one H on each top N; Ga and NH"}], "method": {"slab": "The slab was cut from the bulk crystal, with 4 bilayers and the same ending on its back. That and the lowest 2 bilayers are held. The best arrangements from annealing with the learned potential PET-MAD-S were at most 0.01 eV lower in DFT. For this record DFT relaxed all but the 66 held atoms of the slab's 132 (Ga₄₈N₄₈H₂₄O₁₂), in a periodic cell of 10.85 by 10.35 Å at 118° (0.99 nm²) that is 27.5 Å high. The cell's sides and the held atoms' places were set beforehand, with our DFT code, another plane-wave PAW code.", "dft": "Plane-wave PAW DFT in VASP 6.6.1, with a cutoff of 500 eV, the Γ point alone, Gaussian smearing of 0.01 eV and a dipole correction. Each gas is one molecule in a box, at the same cutoff. The PAW datasets are VASP's Cl_h, Ga_d, H_GW, N_GW_new and O_GW_new, whose projectors are applied in real space on slabs. Structures were converged on r²SCAN+rVV10's own forces, to 0.03 eV/Å unless a doubt says otherwise, by our optimiser, in which a learned potential only chooses the next point. Each energy is then a single point from a fresh start, with its total moment held at a whole number. Where a closed shell on a slab had orbitals that polarise easily, or a narrow gap, a start with opposed moments was tried too, and a triplet if that won, if the gap was narrow or, in r²SCAN+rVV10, if one atom had filled and empty levels close together. A molecule with a small gap was tried at other total moments. Other methods began from r²SCAN+rVV10's moments, and on a slab kept an open shell's total. The lowest state is given, and that search can miss a lower one. The values in HSE06-D3(BJ), rev-vdW-DF2 and RPBE are such single points on r²SCAN+rVV10's structures, and not those methods' own minima or saddles. RPBE has no dispersion term, so can put a state that dispersion binds, as it does a large adsorbed molecule, far too high. Short launches in RPBE start each run, seed its spins, and print the charges of r²SCAN+rVV10's orbitals, which they then hold still. Their energies and forces, of which VASP can warn, aren't used. HSE06's exact exchange is on VASP's coarser grid (PRECFOCK = Fast), which by an estimate puts about 1% of such cases off by 0.02 to 0.05 eV, or over 10% of a small value.", "search": "Paths were searched with the potential PET-MAD (PET-MAD-S 1.6, learned from r²SCAN without spin), with D3(BJ) added. From 6 choices of reacting atoms it relaxed 240 poses with the bonds half made, tried to climb from 7 of them to saddles, and drove the bonds from 78 other starts, and found 0 paths. The choices were of these sorts: over two bonded atoms; over two atoms that aren't bonded. A path, or another reaction altogether, may exist. Beside those counts, a second search from 27 new starts, with another learned potential, offered DFT no further path.", "zero_point_terms": "They are harmonic, from the vibrations of 11 atoms at and around the reacting bonds, with all the others held. DFT's are from central differences of 0.03 Å, which soften the turning of an X–H, so that a free H₂'s or HF's reads up to about 200i cm⁻¹. "}, "known_errors": ["This sort of step hasn't been checked against measurements. Where 17 saddles from the same search were set against experiments, mostly for small molecules on silicon and metals, r²SCAN+rVV10's energy from the gas was off by 0.38 eV on average (70% of their mean size), and too low in 16. These checks, and any counts of repeated searches, are from calculations in our DFT code, another code. The quickest 26 of 28 steps that were searched afresh in both codes had the same sort of outcome, though in one a search found only a part of the path. Their r²SCAN+rVV10 barriers and other energies differed by a mean 0.018 eV (under 2%), and by at most 0.05 eV but for two reaction energies (0.13 and 0.28 eV), whose searches probably found different products. The other 2 weren't compared.", "In a random 44 steps with a whole barrier, a harder search from another seed moved that by a mean 0.04 eV (3%), and lowered no highest saddle by over 0.05 eV, but in two it found only a barrier 0.3 or 0.5 eV (5 or 48%) higher. Of eight with a partial or stray path, it lowered one by 1.05 eV (75% of those barriers' mean). Of 11 with no barrier, it gave a saddle in one. ", "Energies are electronic ones, extrapolated to no smearing, with no zero-point, thermal or entropy terms and no spin–orbit coupling. They hold for this slab and coverage, and the slab's size wasn't varied for this case."], "reacting_bonds": {"mechanism_searched": "The molecule's Cl is drawn towards Ga, but may end elsewhere. Its H goes to NH.", "where_the_product's_search_began": "over two bonded atoms", "bonds_to_form": ["N91–H134"], "bonds_to_break": ["Cl133–H134"], "pairs_that_the_search_drew_together": ["Ga85–Cl133"]}, "outcome": "No path for this step was found, so the barrier is unknown. The search ended thus: “The search with the potential found no path.” The product is the lowest that a separate search with the potential found, relaxed by DFT.", "values": [{"quantity": "barrier", "definition": "No path was found.", "eV": null}, {"quantity": "reaction energy", "definition": "The energy of the surface after the step less that of the reactants apart. It's negative where the step releases energy.", "eV": {"r²SCAN+rVV10": 0.83, "HSE06-D3(BJ)": 0.88, "rev-vdW-DF2": 0.96, "RPBE": 1.69}, "agreement": "The slab's 3 methods with dispersion agree on the sign, and span 0.13 eV, or 16% of r²SCAN+rVV10's value. RPBE, without dispersion, has the same sign as r²SCAN+rVV10.", "zero_point_term_to_add_eV": {"r²SCAN+rVV10": 0.14}}], "states": {"about": "All of these are r²SCAN+rVV10's, unless a key names another method. An atom's number is its place in the cell, and a bonded neighbour is any atom within about 1.3 times the sum of the covalent radii, which at a saddle can be a mere contact. Energies count from the surface before the step, with any arriving gas far away. Stiff vibrations are the harmonic ones above 1300 cm⁻¹, of the atoms around the reacting bonds alone. A slab's gap and edges are those of the whole thin slab at its k-points, surface states and underside included, so they aren't the material's own. Where a molecule has no bound empty level, its LUMO is a state of its box. The dipole is the whole cell's, and is positive where its positive end is on top. Bader's charges are from VASP's smooth valence density, in basins that critic2 found, and in tests lay up to 0.23 e from those of our DFT code (about 6% of Si's, and 10% of H's). ", "in_order": [{"state": "the surface before the step", "is": "a minimum", "stiff_vibrations_per_cm": [3347, 3715], "bonded_neighbours_Å": {"Ga85": "O97 1.83, N79 1.94, N81 1.95, N91 1.95", "N91": "H109 1.03, Ga76 1.94, Ga74 1.94, Ga85 1.95"}, "bader_charges_e": {"Ga85": 1.7, "N91": -1.53}, "gap_eV": {"r²SCAN+rVV10": 2.88, "HSE06-D3(BJ)": 3.84}, "band_edges_from_the_vacuum_eV": {"r²SCAN+rVV10": {"highest_filled": -6.52, "lowest_empty": -3.64}, "HSE06-D3(BJ)": {"highest_filled": -7.14, "lowest_empty": -3.3}}, "dipole_e_Å": -0.02}, {"state": "the arriving gas", "is": "a molecule of HCl", "lengths_Å": {"Cl133–H134": 1.28}, "stiff_vibrations_per_cm": [2979], "bonded_neighbours_Å": {"Cl133": "H134 1.28", "H134": "Cl133 1.28"}, "bader_charges_e": {"Cl133": -0.3, "H134": 0.3}, "homo_lumo_gap_eV": {"r²SCAN+rVV10": 7.79, "HSE06-D3(BJ)": 8.3}}, {"state": "the surface after the step", "is": "a minimum", "energy_eV": 0.83, "lengths_Å": {"N91–H134": 1.02, "Cl133–H134": 2.02, "Ga85–Cl133": 2.32}, "stiff_vibrations_per_cm": [1650, 2838, 3373, 3643], "bonded_neighbours_Å": {"Ga85": "O97 1.85, N79 1.98, N81 1.99, Cl133 2.32", "N91": "H134 1.02, H109 1.05, Ga76 1.92, Ga74 1.94", "Cl133": "Ga85 2.32", "H134": "N91 1.02"}, "bader_charges_e": {"Ga85": 1.67, "N91": -1.49, "Cl133": -0.63, "H134": 0.44, "sum over the atoms from the gas": -0.19}, "gap_eV": {"r²SCAN+rVV10": 2.88, "HSE06-D3(BJ)": 3.83}, "band_edges_from_the_vacuum_eV": {"r²SCAN+rVV10": {"highest_filled": -6.86, "lowest_empty": -3.98}, "HSE06-D3(BJ)": {"highest_filled": -7.48, "lowest_empty": -3.64}}, "dipole_e_Å": -0.2, "other_bonds_since_the_reactants": "Ga85–N91 parted"}]}, "structures": {"about": "Positions in Å of the reacting groups and the atoms that hold them, with the vacuum along +z. The minima and saddles are r²SCAN+rVV10's. The slab is periodic in its plane, so two bonded atoms may be printed a cell apart.", "the surface before the step": "Ga74 -4.94 9.11 16.43; Ga76 -2.15 10.62 16.43; N79 -3.40 6.26 16.42; N81 -0.60 7.78 16.43; Ga85 -2.29 7.55 17.37; N91 -3.22 9.26 17.31; O97 -2.07 6.85 19.05; H109 -3.43 9.62 18.25", "the surface after the step": "Ga74 -4.99 9.11 16.41; Ga76 -2.12 10.68 16.39; N79 -3.34 6.24 16.56; N81 -0.64 7.78 16.50; Ga85 -2.00 7.05 17.76; N91 -3.40 9.64 17.38; O97 -0.74 6.40 18.96; H109 -3.76 10.28 18.15; Cl133 -3.33 7.66 19.57; H134 -3.07 8.90 18.00"}, "run_times": ["search for the step's paths with the learned potential PET-MAD and D3(BJ), 2 runs (134 atoms): 7,339 to 10,166 s each on 16 vCPUs (AMD EPYC).", "starts for a second search with the learned potential PET-MAD and D3(BJ), 2 runs (134 atoms): 236 to 334 s each on 8 vCPUs (AMD EPYC).", "searches for saddles and their ends with a learned potential, and not DFT, 2 runs (134 atoms): 74 to 179 s each on one shared H100.", "search for the lowest product with the learned potential PET-MAD and D3(BJ) (134 atoms): 454 s on 16 vCPUs (AMD EPYC).", "r²SCAN+rVV10 relaxation in VASP, with the learned potential PET-MAD choosing the steps (132 atoms): 1,681 s on 16 vCPUs (AMD EPYC).", "r²SCAN+rVV10 single point in VASP, after a rough start in RPBE, 2 runs (132 to 134 atoms): 349 to 428 s each on 32 vCPUs (AMD EPYC).", "r²SCAN+rVV10 relaxation of a molecule in VASP, with the learned potential PET-MAD choosing the steps (2 atoms): 57 s on 8 vCPUs (AMD EPYC).", "r²SCAN+rVV10 single point of a molecule in VASP, after a rough start in RPBE (2 atoms): 91 s on 8 vCPUs (AMD EPYC).", "r²SCAN+rVV10 relaxation in VASP, with the learned potential PET-MAD choosing the steps (134 atoms): 478 s on 32 vCPUs (AMD EPYC).", "rev-vdW-DF2 single point of a molecule in VASP, after a rough start in RPBE (2 atoms): 48 s on 8 vCPUs (AMD EPYC).", "RPBE single point of a molecule in VASP, after a rough start in RPBE (2 atoms): 26 s on 8 vCPUs (AMD EPYC).", "HSE06-D3(BJ) single point of a molecule in VASP, after a rough start in RPBE (2 atoms): 37 s on 8 vCPUs (AMD EPYC).", "rev-vdW-DF2 single point in VASP, after a rough start in RPBE, 2 runs (132 to 134 atoms): 406 to 435 s each on 16 vCPUs (AMD EPYC, Intel Xeon).", "RPBE single point in VASP, after a rough start in RPBE, 2 runs (132 to 134 atoms): 247 to 401 s each on 16 vCPUs (AMD EPYC).", "HSE06-D3(BJ) single point in VASP, after a rough start in RPBE, 2 runs (132 to 134 atoms): 985 to 1,187 s each on 32 vCPUs (AMD EPYC).", "r²SCAN+rVV10 force constants by finite differences in VASP, 2 runs (132 to 134 atoms): 8,185 to 8,279 s each on 32 vCPUs (AMD EPYC).", "r²SCAN+rVV10 force constants by finite differences in VASP (2 atoms): 359 s on 8 vCPUs (AMD EPYC)."]}